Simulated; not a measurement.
{"material": "amorphous Hf₅₃Al₂₇Si₂₀ oxide", "family": "amorphous high-κ oxides", "design": {"base": "Hf", "second": "Al", "second_percent": 27, "third": "Si", "third_percent": 20, "fourth": null, "fourth_percent": 0, "nitrogen": 0}, "nominal_atomic_percent": {"Al": 9.42, "Hf": 18.5, "O": 65.1, "Si": 6.98}, "method": "One cell of this glass, which learned potentials quenched from the melt and DFT then relaxed. One cell's values scatter about the glass's. Springs kept the hot anions from pairing. So fast a quench leaves more disorder than a real glass has, and the composition may really crystallise or unmix. VASP then calculated the cells in r²SCAN+rVV10 at one k-point, without spin. A cell counts as relaxed if no force is over 0.15 eV/Å. A learned potential proposes how the ions follow a strain or a field, and directions in which it slides are pinned. That can leave one cell's modulus a fifth too high. The moduli are Voigt's averages, an upper bound. Neighbours are counted within 1.32 times the cation's usual distance to its three nearest anions, and their means are over the cations. The mean bond length averages each kind of bond's median. The formation energy is from the elements' crystals and molecules, whose runs had their own cutoff and k-meshes, with no correction. The electrons' responses are plain r²SCAN's. The spectrum is of independent electrons on a finer mesh, with the empty bands raised by HSE06's shift. Tauc's line is fitted where α is 30,000 to 200,000 per cm, and no gap is given where it ends well below the cells' lowest transitions. The index is at 633 nm, from ε∞ in a finite field, with that spectrum's dispersion.", "check_against_measurements": {"summary": "Against measurements on dense films and bulk glasses of oxides and oxynitrides, this method's mean error, and its root-mean-square error in a change, were: density 1% low and 5% (45 cases); Young's modulus 18% low and 21% (29 cases); index 1% high and 3% (34 cases); dielectric constant κ 3% low and 37% (76 cases); Tauc gap 13% low and 23% (31 cases, and 1 with no value). Over amorphous materials of all sorts, they were 1% high and 2% for 50 bond lengths, and 1% high and 13% for 53 coordination numbers. No formation energy or thermal conductivity was compared.", "properties": {"density": {"bar": "met", "least_change_taken_as_resolved": "12%"}, "Young's modulus": {"bar": "missed, with an error in a change of 21% (23% among films), against a bar of 11% and 64% for predicting no change", "least_change_taken_as_resolved": "26%"}, "refractive index": {"bar": "missed, with an error in a change of 4.1% among films, against a bar of 3.5% and 19% for predicting no change", "least_change_taken_as_resolved": "7%"}, "dielectric constant κ": {"bar": "missed, with an error in a change of 37% (45% among films), against a bar of 15% and 90% for predicting no change", "least_change_taken_as_resolved": "57%"}, "Tauc gap": {"bar": "missed, with an error in a change of 23%, against a bar of 9% and 39% for predicting no change", "least_change_taken_as_resolved": "26%"}, "mean bond length": {"bar": "missed, with an error in a change of 2.7% among films, against a bar of 2% and 22% for predicting no change", "least_change_taken_as_resolved": "4%"}, "mean coordination number": {"bar": "missed, with an error in a change of 13% (15% among films), against a bar of 10% and 69% for predicting no change", "least_change_taken_as_resolved": "17%"}}}, "atoms_in_the_cell": {"Al": 10, "Hf": 19, "O": 67, "Si": 7}, "density_g_per_cm3": 6.285, "youngs_modulus_gpa": 121.183, "mean_coordination": 5.417, "mean_bond_length_angstrom": 1.971, "formation_energy_ev_per_atom": -3.399, "static_dielectric_constant": 11.404, "refractive_index": 1.84, "tauc_gap_ev": 5.765, "bulk_modulus_gpa": 100.804, "shear_modulus_gpa": 46.622, "electronic_dielectric_constant": 3.308, "hse06_gap_between_levels_at_gamma_ev": 5.525, "failures": [], "structure_from_the_learned_potential": {"cubic_cell_side_angstrom": 10.909, "positions_angstrom": {"Al": [[2.216, 7.161, 8.399], [7.27, 2.437, 3.226], [5.664, 3.165, 8.661], [0.841, 6.454, 0.424], [2.217, 10.801, 5.124], [4.477, 10.191, 1.495], [4.714, 6.948, 5.595], [0.294, 0.856, 1.099], [1.933, 8.883, 2.758], [2.047, 3.182, 4.53]], "Hf": [[1.222, 10.39, 8.434], [3.176, 4.539, 6.823], [10.449, 8.839, 1.372], [7.699, 8.028, 4.102], [6.691, 8.907, 7.207], [5.98, 3.215, 0.812], [0.142, 1.744, 6.222], [7.713, 0.124, 5.092], [10.686, 4.81, 7.505], [3.589, 1.452, 10.677], [7.697, 10.588, 1.903], [10.072, 7.948, 8.662], [8.295, 5.831, 1.623], [6.739, 8.461, 10.258], [1.517, 7.26, 5.608], [9.355, 10.877, 9.946], [4.918, 7.328, 1.952], [4.364, 4.681, 3.876], [5.008, 1.626, 6.119]], "O": [[7.67, 7.066, 0.23], [6.771, 9.816, 3.662], [0.882, 7.037, 9.652], [0.944, 10.251, 2.162], [6.031, 7.176, 8.456], [3.831, 0.227, 5.616], [8.304, 9.135, 5.741], [3.884, 10.182, 10.763], [1.684, 4.994, 0.695], [1.062, 10.833, 6.455], [6.794, 2.666, 7.384], [9.614, 10.812, 1.166], [8.941, 6.369, 3.719], [10.237, 2.763, 4.729], [6.701, 6.807, 2.695], [1.407, 3.372, 6.381], [5.471, 2.056, 10.026], [5.437, 9.596, 8.767], [7.562, 10.272, 10.763], [1.404, 7.875, 1.347], [0.449, 3.978, 9.227], [7.48, 4.376, 0.601], [6.457, 1.819, 4.73], [10.179, 10.008, 8.281], [8.433, 0.936, 3.417], [0.673, 10.608, 10.405], [0.039, 2.192, 2.226], [0.638, 1.531, 8.352], [8.966, 1.057, 6.4], [2.789, 8.852, 8.787], [3.665, 8.926, 2.369], [1.695, 2.076, 10.795], [9.747, 8.706, 10.481], [10.127, 6.539, 1.149], [8.588, 3.612, 2.881], [3.875, 3.424, 0.479], [8.043, 8.706, 8.601], [4.983, 7.09, 10.737], [3.797, 3.053, 5.129], [9.481, 3.205, 7.359], [0.575, 7.269, 3.73], [10.712, 5.869, 5.608], [8.265, 1.257, 8.9], [1.611, 5.789, 7.351], [10.18, 1.827, 10.59], [4.153, 0.971, 1.601], [0.013, 4.651, 3.191], [5.72, 4.688, 9.503], [6.865, 1.604, 1.627], [4.91, 5.22, 5.894], [3.332, 7.484, 6.469], [2.734, 3.628, 2.873], [2.02, 9.126, 4.53], [0.831, 8.176, 7.332], [1.557, 1.468, 4.599], [3.618, 5.961, 8.684], [4.377, 6.788, 3.885], [5.933, 9.177, 1.291], [2.462, 5.173, 4.918], [4.027, 5.484, 1.857], [4.226, 2.958, 7.669], [6.319, 10.823, 6.577], [9.468, 6.173, 8.103], [6.252, 7.711, 5.636], [5.849, 3.672, 2.871], [8.833, 8.825, 2.578], [3.249, 0.421, 8.736]], "Si": [[10.499, 5.989, 3.997], [3.938, 9.91, 9.176], [5.099, 6.179, 9.335], [0.485, 2.46, 9.72], [2.912, 4.345, 1.407], [10.14, 3.17, 3.179], [8.323, 2.072, 7.554]]}}, "structure_relaxed_by_dft": {"cubic_cell_side_angstrom": 10.921, "positions_angstrom": {"Al": [[2.226, 7.168, 8.36], [7.281, 2.391, 3.282], [5.743, 3.18, 8.68], [0.856, 6.477, 0.381], [2.282, 10.733, 5.209], [4.411, 10.194, 1.499], [4.691, 6.923, 5.605], [0.226, 0.8, 1.167], [1.865, 8.831, 2.801], [1.936, 3.143, 4.532]], "Hf": [[1.221, 10.416, 8.519], [3.175, 4.495, 6.849], [10.428, 8.825, 1.354], [7.641, 8.031, 4.102], [6.685, 8.904, 7.212], [6.02, 3.229, 0.861], [0.238, 1.727, 6.262], [7.704, 0.08, 5.102], [10.701, 4.841, 7.481], [3.627, 1.483, 10.664], [7.664, 10.576, 1.903], [10.065, 7.963, 8.65], [8.31, 5.962, 1.598], [6.701, 8.509, 10.261], [1.521, 7.233, 5.602], [9.348, 10.901, 9.954], [4.854, 7.334, 1.974], [4.321, 4.641, 3.893], [5.011, 1.626, 6.147]], "O": [[7.661, 7.092, 0.174], [6.732, 9.81, 3.674], [0.871, 7.056, 9.618], [0.869, 10.218, 2.226], [6.01, 7.191, 8.472], [3.888, 0.148, 5.724], [8.293, 9.116, 5.743], [3.873, 10.202, 10.762], [1.707, 5.013, 0.641], [1.127, 10.83, 6.543], [6.85, 2.693, 7.361], [9.577, 10.8, 1.174], [8.926, 6.443, 3.704], [10.916, 3.106, 4.663], [6.658, 6.833, 2.673], [1.515, 3.279, 6.605], [5.532, 2.08, 10.057], [5.425, 9.6, 8.769], [7.537, 10.315, 10.754], [1.411, 7.886, 1.312], [0.3, 3.994, 9.237], [7.571, 4.368, 0.754], [6.445, 1.763, 4.745], [10.206, 10.016, 8.3], [8.442, 0.859, 3.428], [0.671, 10.645, 10.486], [0.045, 2.204, 2.218], [0.558, 1.513, 8.387], [9.049, 1.12, 6.26], [2.776, 8.868, 8.789], [3.607, 8.932, 2.385], [1.764, 2.169, 10.68], [9.741, 8.768, 10.461], [10.138, 6.642, 1.064], [8.649, 3.491, 3.214], [3.915, 3.423, 0.516], [8.035, 8.727, 8.611], [4.972, 7.092, 10.767], [3.762, 3.011, 5.139], [9.537, 3.235, 7.193], [0.57, 7.347, 3.686], [10.752, 5.858, 5.515], [8.393, 1.295, 8.808], [1.609, 5.777, 7.346], [10.201, 1.817, 10.657], [4.122, 0.971, 1.6], [10.778, 4.826, 2.904], [5.764, 4.703, 9.549], [6.879, 1.606, 1.661], [4.894, 5.193, 5.874], [3.322, 7.437, 6.525], [2.661, 3.631, 2.873], [2.048, 9.09, 4.581], [0.812, 8.149, 7.302], [1.628, 1.358, 4.662], [3.614, 5.942, 8.712], [4.315, 6.779, 3.903], [5.888, 9.196, 1.286], [2.418, 5.115, 4.947], [4.012, 5.47, 1.883], [4.299, 2.958, 7.7], [6.367, 10.849, 6.64], [9.457, 6.205, 8.024], [6.213, 7.717, 5.632], [5.847, 3.646, 2.916], [8.751, 8.785, 2.51], [3.253, 0.441, 8.745]], "Si": [[10.491, 6.058, 3.917], [3.928, 9.928, 9.177], [5.096, 6.182, 9.364], [0.451, 2.483, 9.744], [2.898, 4.336, 1.404], [10.253, 3.26, 3.168], [8.388, 2.108, 7.456]]}}, "run_times": ["melt and quench on the learned potential PET-MAD-S 1.6 (with VASP's single points, to correct its pressure), 6 runs (98 to 103 atoms): 4,706 to 5,790 s each on 4 vCPUs (AMD EPYC).", "r²SCAN+rVV10 relaxation in VASP, 6 runs (98 to 103 atoms): 281 to 728 s each on 16 vCPUs (AMD EPYC, Intel Xeon).", "r²SCAN response to a field in VASP, 4 runs (98 to 103 atoms): 677 to 1,993 s each on 16 vCPUs (AMD EPYC, Intel Xeon).", "r²SCAN+rVV10 force constants in VASP, 4 runs (98 to 103 atoms): 549 to 813 s each on 16 vCPUs (AMD EPYC).", "r²SCAN+rVV10 elastic constants in VASP, 6 runs (98 to 103 atoms): 676 to 1,325 s each on 16 vCPUs (AMD EPYC, Intel Xeon).", "HSE06 levels in VASP, 4 runs (98 to 103 atoms): 119 to 255 s each on 16 vCPUs (AMD EPYC, Intel Xeon).", "r²SCAN optical spectrum in VASP, 4 runs (98 to 103 atoms): 538 to 750 s each on 16 vCPUs (AMD EPYC)."]}